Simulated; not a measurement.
{"subject": "Segregation of Mg in place of Al to the Σ11 (113)[1-10] symmetric tilt boundary of Al3Sc (L12)", "series": ["Guests in place of Al at the Σ11 (113)[1-10] symmetric tilt boundary of Al3Sc (L12), in which the guest changes", "Mg in place of Al at the grain boundaries of Al3Sc (L12), in which the boundary changes"], "method": "Plane-wave PAW r²SCAN, at a cutoff of 330 eV, with no spin–orbit coupling, zero-point energy or entropy. The periodic cell has 176 sites and one guest for every 1.11 nm² of the boundary, 10.0 Å from its images. Its size is fixed, and its second boundary, whose atoms are held, is 13.8 Å away. The learned potential PET-MAD proposed forms at the boundary from 55 starts. r²SCAN relaxed 7 of those forms, mostly the likeliest to be lowest. The perfect crystal, in a cell of 108 sites, was searched likewise. Throughout, the perfect crystal included, the guest replaces one Al atom. It may prefer another sort of site, which isn't compared here. A guest beside a vacancy wasn't tried, and a large one may lie lower there. Relaxations ran to 0.015 eV/Å, looser than the program's default, on 4 k-points with a Gaussian smearing of 0.25 eV. Each energy is a single point on 18 k-points, at a smearing of 0.15 eV, with a search for lower electronic states, extrapolated to no smearing. In those the program solves a few k-points and interpolates to the rest, which isn't its default, and the search's trials take a coarser mesh. The other cells' meshes are about as dense. The other methods are such single points on r²SCAN's lowest structures, scaled to their own volume of Al3Sc: PBEsol (300 eV, lengths × 0.9961) and RPBE (300 eV, lengths × 1.0128). Neighbours are an element's atoms up to 1.25 times as far as its nearest. A segregation energy is a form's energy less that of the guest's lowest form in the perfect crystal, so a negative one means that the boundary binds it. Whether the guest would dissolve or precipitate isn't tested.", "known_errors": "In our tests on 6 cases in conducting compounds, twice the area moved the lowest segregation energy by 0.03 eV on average (3% of the mean size, and at most 0.05 eV), and the change in the work of separation by 0.02 eV on average (2% of the mean size, and at most 0.03 eV). Harder searches on other potentials found a form over 0.05 eV lower, in the bulk or at the boundary, in 1 of 20 random cases, and on the faces in 1 of 20. The wider cells were of NiAl, RuAl and TiN, the searches were in those, ZrN and TaN, and neither had a silicide or an antisite.", "lab_check": "Too few measurements could be compared to pass or fail our segregation energies in conducting compounds. Against the only one, a loosely measured free energy in NiAl, r²SCAN bound the guest too strongly, by 438% of the measured size.", "clean_boundary": {"method": "r²SCAN", "crystal": "L12", "sigma": 11, "disorientation_deg": 50.48, "energy_J_m2": 0.538, "excess_volume_A": 0.29, "work_of_separation_J_m2": 2.57, "roomiest_hole_radius_A": 2.23, "roomiest_hole_radius_in_the_bulk_A": 2.04, "repeat_in_coincidence_cells": 1, "found_by": "A search of 1,468 trials on interatomic potentials, ranked by the learned PET-MAD, varied the grains' slide, the boundary's number of atoms and its repeat, at the crystal's composition. r²SCAN relaxed the lowest candidates, and this is the lowest of those that ended soundly, or the simplest that ties with it."}, "in_the_perfect_crystal": [{"form": "in place of Al", "r²SCAN": {"site_without_the_guest": {"neighbours": "4 Sc at a mean 2.89 Å and 8 Al at a mean 2.89 Å", "Voronoi_volume_A3": 17.1}, "guest_to_neighbours_A": {"Al": [2.91, 2.91, 2.91, 2.91, 2.91, 2.91, 2.91, 2.91], "Sc": [2.94, 2.94, 2.94, 2.94]}, "guest_Voronoi_volume_A3": 17.6, "largest_move_of_the_host_A": 0.05, "guest_Bader_charge_e": 1.47}}], "at_the_boundary": [{"form": "in place of Al, on the plane (the roomiest site)", "such_places_per_nm2": 1.81, "r²SCAN": {"site_without_the_guest": {"neighbours": "4 Sc at a mean 2.98 Å and 8 Al at a mean 2.94 Å", "Voronoi_volume_A3": 18.5}, "guest_to_neighbours_A": {"Al": [2.93, 2.93, 2.93, 2.93, 2.99, 2.99, 2.99, 2.99], "Sc": [2.94, 2.95, 3.12, 3.12]}, "guest_Voronoi_volume_A3": 19.1, "largest_move_of_the_host_A": 0.06, "guest_Bader_charge_e": 1.33, "segregation_energy_eV": -0.16}}, {"form": "in place of Al, 1.4 Å from the plane", "such_places_per_nm2": 7.22, "r²SCAN": {"site_without_the_guest": {"neighbours": "8 Al at a mean 2.86 Å and 3 Sc at a mean 2.94 Å", "Voronoi_volume_A3": 17.7}, "guest_to_neighbours_A": {"Al": [2.74, 2.86, 2.93, 2.93, 2.93, 2.93, 2.94, 2.94], "Sc": [2.95, 3.0, 3.06]}, "guest_Voronoi_volume_A3": 18.5, "largest_move_of_the_host_A": 0.09, "guest_Bader_charge_e": 1.46, "segregation_energy_eV": -0.03}}, {"form": "in place of Al, on the plane", "such_places_per_nm2": 3.61, "r²SCAN": {"site_without_the_guest": {"neighbours": "8 Al at a mean 2.93 Å and 4 Sc at a mean 3.00 Å", "Voronoi_volume_A3": 18.5}, "guest_to_neighbours_A": {"Al": [2.89, 2.91, 2.91, 2.97, 2.98, 2.98, 2.99, 2.99], "Sc": [3.05, 3.05, 3.08, 3.09]}, "guest_Voronoi_volume_A3": 19.1, "largest_move_of_the_host_A": 0.05, "guest_Bader_charge_e": 1.48, "segregation_energy_eV": -0.01}}, {"form": "in place of Al, 2.6 Å from the plane", "such_places_per_nm2": 3.61, "r²SCAN": {"site_without_the_guest": {"neighbours": "8 Al at a mean 2.92 Å and 4 Sc at a mean 2.88 Å", "Voronoi_volume_A3": 17.4}, "guest_to_neighbours_A": {"Al": [2.85, 2.86, 2.95, 2.95, 2.97, 2.97, 2.98, 2.98], "Sc": [2.92, 2.94, 2.94, 2.96]}, "guest_Voronoi_volume_A3": 17.9, "largest_move_of_the_host_A": 0.1, "guest_Bader_charge_e": 1.46, "segregation_energy_eV": 0.0}}, {"form": "in place of Al, 3.8 Å from the plane", "such_places_per_nm2": 3.61, "r²SCAN": {"site_without_the_guest": {"neighbours": "8 Al at a mean 2.90 Å and 4 Sc at a mean 2.89 Å", "Voronoi_volume_A3": 17.1}, "guest_to_neighbours_A": {"Al": [2.89, 2.9, 2.9, 2.9, 2.92, 2.92, 2.94, 2.94], "Sc": [2.94, 2.94, 2.94, 2.94]}, "guest_Voronoi_volume_A3": 17.6, "largest_move_of_the_host_A": 0.05, "guest_Bader_charge_e": 1.47, "segregation_energy_eV": 0.01}}, {"form": "in place of Al, 1.4 Å from the plane", "such_places_per_nm2": 3.61, "r²SCAN": {"site_without_the_guest": {"neighbours": "7 Al at a mean 2.88 Å and 4 Sc at a mean 2.89 Å", "Voronoi_volume_A3": 17.8}, "guest_to_neighbours_A": {"Al": [2.78, 2.91, 2.92, 2.93, 2.93, 2.95, 2.95], "Sc": [2.94, 2.95, 2.95, 2.98]}, "guest_Voronoi_volume_A3": 18.7, "largest_move_of_the_host_A": 0.09, "guest_Bader_charge_e": 1.41, "segregation_energy_eV": 0.07}}, {"form": "in place of Al, 3.9 Å from the plane (the tightest site)", "such_places_per_nm2": 7.22, "r²SCAN": {"site_without_the_guest": {"neighbours": "4 Sc at a mean 2.86 Å and 8 Al at a mean 2.90 Å", "Voronoi_volume_A3": 17.0}, "guest_to_neighbours_A": {"Sc": [2.89, 2.92, 2.93, 2.94], "Al": [2.9, 2.9, 2.9, 2.9, 2.91, 2.91, 2.94, 2.96]}, "guest_Voronoi_volume_A3": 17.5, "largest_move_of_the_host_A": 0.08, "guest_Bader_charge_e": 1.46, "segregation_energy_eV": 0.14}}], "lowest_form": {"segregation_energy_eV": {"r²SCAN": -0.16, "PBEsol": -0.14, "RPBE": -0.13}, "agreement": "The methods agree on the sign. In r²SCAN, PBEsol and RPBE the boundary binds the guest. They span 0.03 eV, or 19% of the largest."}, "cohesion": {"method": "The cell is parted at the weakest cut that was found for the clean boundary (others may be as weak) by 13 Å of vacuum, with a dipole correction, and relaxed. The change in the work of separation is the guest's energy on the faces less that in its lowest form at the boundary (Rice and Wang's measure), so a positive one strengthens it and a negative one embrittles it. This is ideal brittle parting, with no plasticity, and it matters only as far as the guest gathers there. r²SCAN relaxed 4 of the potential's forms on the faces.", "lab_check": "Too few measurements could be compared to pass or fail our changes to cohesion in conducting compounds. r²SCAN had the right sign for 0 of 2 guests that mechanical tests find to strengthen NiAl's boundaries, or for 2 of 2 with the guest left where the cut finds it. No other compound was checked.", "with_the_guest_in_its_lowest_form_on_or_just_under_either_face": {"form": "in place of Al, 0.2 Å beyond the outermost plane of a face that ends in Al and Sc", "r²SCAN": {"site_without_the_guest": {"neighbours": "5 Al at a mean 2.83 Å and 2 Sc at a mean 2.86 Å"}, "guest_off_that_site_A": 0.34, "guest_to_neighbours_A": {"Al": [2.89, 2.9, 3.02, 3.03, 3.11], "Sc": [3.08, 3.08]}, "largest_move_of_the_host_A": 0.15, "guest_Bader_charge_e": 1.28, "change_in_work_function_eV": -0.12, "segregation_energy_eV": -0.65}, "change_in_work_of_separation_eV_per_guest": {"r²SCAN": -0.49, "PBEsol": -0.52, "RPBE": -0.42}, "at_this_coverage": {"r²SCAN": {"J_m2": -0.07, "percent_of_the_clean_work": -2.8}}, "agreement": "The methods agree on the sign. In r²SCAN, PBEsol and RPBE it lowers the work of separation of the boundary. They span 0.10 eV, or 19% of the largest."}, "with_the_guest_left_where_that_cut_finds_it": {"form": "in place of Al, 0.2 Å beyond the outermost plane of a face that ends in Al and Sc", "r²SCAN": {"site_without_the_guest": {"neighbours": "4 Al at a mean 2.78 Å and 3 Sc at a mean 2.92 Å"}, "guest_to_neighbours_A": {"Al": [2.84, 2.84, 3.05, 3.05], "Sc": [3.01, 3.01, 3.13]}, "largest_move_of_the_host_A": 0.11, "guest_Bader_charge_e": 0.83, "change_in_work_function_eV": -0.05, "segregation_energy_eV": 0.23}, "change_in_work_of_separation_eV_per_guest": {"r²SCAN": 0.39, "PBEsol": 0.25, "RPBE": 0.33}, "at_this_coverage": {"r²SCAN": {"J_m2": 0.06, "percent_of_the_clean_work": 2.2}}, "agreement": "The methods agree on the sign. In r²SCAN, PBEsol and RPBE it raises the work of this parting, which isn't the easiest. They span 0.14 eV, or 36% of the largest."}}, "structure": {"about": "The lowest form at the boundary, relaxed in r²SCAN, in Å, from the guest outwards. The boundary is normal to z.", "cell": [[11.559, 0.0, 0.0], [-2.89, 9.584, 0.0], [0.0, 0.0, 27.679]], "atoms": "Mg 0.00 0.00 0.00; Al -1.46 2.15 -1.35; Al -1.46 2.15 1.35; Al 1.46 2.15 1.35; Al 1.46 2.15 -1.35; Sc 2.94 -0.11 0.00; Sc -2.94 -0.11 0.00; Al 1.46 -0.50 -2.56; Al 1.46 -0.50 2.56; Al -1.46 -0.50 -2.56; Al -1.46 -0.50 2.56; Sc 0.00 -2.74 -1.49; Sc -0.01 -2.74 1.49; Al 0.00 1.65 -3.80; Al 0.00 1.65 3.80; Al 2.88 -2.69 1.39; Al -2.88 -2.69 -1.39; Al 2.89 -2.69 -1.39; Al -2.89 -2.69 1.39; Al -1.41 4.72 0.00; Al 1.41 4.73 0.00; Sc 0.00 4.30 -2.62; Al 4.35 2.14 1.36; Al 4.35 2.14 -1.36; Sc 0.00 4.30 2.62; Al -4.35 2.14 -1.36; Al -4.35 2.14 1.36; Al 4.33 -0.48 2.56; Al -4.33 -0.48 -2.56; Al 4.33 -0.48 -2.56; Al -4.33 -0.48 2.56; Sc 2.89 1.66 3.84; Sc 2.89 1.66 -3.84; Sc -2.89 1.66 -3.84; Sc -2.89 1.66 3.84; Sc 0.00 -0.95 -5.05; Sc 0.00 -0.95 5.05; Al -1.45 -3.14 -3.86; Al 1.45 -3.14 3.86; Al 1.45 -3.14 -3.86; Al -1.45 -3.14 3.86; Al -2.89 4.23 -2.57; Al -2.89 4.23 2.57; Al 2.89 4.24 2.56; Al 2.89 4.25 -2.56; Al -5.78 0.01 0.00; Al 2.89 -0.96 5.06; Al 2.89 -0.96 -5.05; Al -2.89 -0.96 -5.06; Al -2.89 -0.96 5.06; Al -4.37 4.72 0.00; Al 1.44 3.83 5.07; Al -1.45 3.83 -5.07; Al 1.45 3.83 -5.07; Al -1.45 3.83 5.08; Sc 5.77 -2.68 1.47; Sc 5.78 -2.68 -1.47; Al 1.44 1.21 -6.31; Al 1.44 1.21 6.31; Al -1.44 1.21 -6.31; Al -1.44 1.21 6.31; Al -4.33 -3.14 -3.86; Al 4.33 -3.14 3.86; Al 4.33 -3.14 -3.85; Al -4.34 -3.13 3.86; Al -5.78 1.66 -3.82; Al -5.78 1.66 3.82; Al 0.00 -3.57 -6.32; Al 0.00 -3.57 6.32; Sc -5.78 4.30 -2.62; Sc -5.78 4.30 2.62; Al 4.33 3.83 5.07; Al 4.33 3.83 -5.07; Al -4.33 3.83 -5.08; Al -4.34 3.83 5.08; Sc 5.78 -0.95 5.05; Sc 5.78 -0.95 -5.05; Al 4.34 1.21 -6.31; Al 4.33 1.21 6.31; Al -4.34 1.21 -6.31; Al -4.34 1.21 6.31; Al 1.44 -1.39 -7.54; Al -1.44 -1.39 -7.54; Al 1.44 -1.39 7.54; Al -1.44 -1.39 7.54; Sc -2.89 -3.58 -6.31; Sc 2.89 -3.58 -6.31; Sc 2.89 -3.57 6.31; Sc -2.89 -3.57 6.31; Al 0.00 3.39 -7.53; Al 0.00 3.39 7.53; Al -7.20 4.73 0.00; Sc 2.89 3.40 -7.54; Sc 2.89 3.40 7.54; Sc -2.89 3.40 -7.54; Sc -2.89 3.40 7.54; Al 4.34 -1.39 -7.54; Al -4.34 -1.39 -7.54; Al 4.33 -1.39 7.54; Al -4.34 -1.39 7.54; Sc 0.00 0.78 -8.80; Sc 0.00 0.78 8.80; Al 5.78 -3.57 -6.31; Al 5.78 -3.57 6.32; Al 2.89 0.78 -8.79; Al -2.89 0.78 -8.79; Al 2.89 0.78 8.79; Al -2.89 0.78 8.79; Al -1.45 -4.01 -8.77; Al 1.45 -4.01 -8.77; Al 1.45 -4.01 8.78; Al -1.45 -4.01 8.78; Al -5.78 3.39 -7.53; Al -5.78 3.39 7.53; Al 0.00 -1.84 -10.03; Al 0.00 -1.84 10.03; Al 1.45 2.96 -9.99; Al -1.45 2.96 -9.99; Al 1.45 2.96 9.99; Al -1.45 2.96 9.99; Sc -5.78 0.78 -8.80; Sc -5.78 0.78 8.80; Al 4.33 -4.01 -8.77; Al -4.33 -4.01 -8.77; Sc -2.89 -1.84 -10.01; Sc 2.89 -1.84 -10.01; Al 4.33 -4.01 8.78; Al -4.33 -4.01 8.78; Sc 2.89 -1.84 10.01; Sc -2.89 -1.84 10.01; Al 4.33 2.96 -9.99; Al -4.33 2.96 -9.99; Al 4.33 2.96 9.99; Al -4.33 2.96 9.99; Al 1.45 0.30 -11.29; Al -1.45 0.30 -11.29; Al 1.45 0.30 11.29; Al -1.45 0.31 11.29; Al 5.78 -1.84 -10.03; Al 5.78 -1.84 10.03; Sc 0.00 -4.47 -11.22; Sc 0.00 -4.47 11.23; Al -4.33 0.30 -11.29; Al 4.33 0.30 -11.29; Al 4.32 0.31 11.29; Al -4.33 0.30 11.29; Al 2.89 -4.42 -11.28; Al -2.89 -4.42 -11.28; Al 2.89 -4.42 11.29; Al -2.89 -4.42 11.29; Sc 0.00 2.51 -12.37; Sc 0.00 2.51 12.37; Al 1.43 -2.31 -12.48; Al -1.43 -2.31 -12.48; Al 1.43 -2.31 12.49; Al -1.43 -2.31 12.49; Al 2.89 2.52 -12.45; Al -2.89 2.52 -12.45; Al 2.89 2.52 12.46; Al -2.89 2.52 12.46; Sc 5.78 -4.47 -11.22; Sc 5.78 -4.47 11.23; Al 4.34 -2.31 -12.48; Al -4.34 -2.31 -12.48; Al 4.34 -2.31 12.49; Al -4.34 -2.31 12.49; Al 0.00 -0.18 -13.84; Sc -5.78 2.51 -12.37; Sc -5.78 2.51 12.37; Sc 2.89 -0.05 -13.84; Sc -2.89 -0.05 -13.84; Al 1.48 4.68 -13.84; Al -1.48 4.68 -13.84; Al 5.78 -0.18 -13.84; Al 4.30 4.68 -13.84; Al -4.30 4.68 -13.84"}, "run_times": ["relaxations with the learned potential PET-MAD, which propose the guest's sites, 3 runs (108 to 176 atoms): 86 to 328 s each on 16 vCPUs (AMD EPYC).", "r²SCAN relaxation, 18 runs (108 to 176 atoms): 29 to 1,487 s each on 8 vCPUs (AMD EPYC, AMD EPYC 9755, Intel Xeon, Intel Xeon 6975P-C, Intel Xeon Platinum 8259CL).", "r²SCAN single point, with a search for lower electronic states, in the DFT code, 2 runs (108 atoms): 216 to 244 s each on 8 vCPUs (AMD EPYC).", "PBEsol stresses of the perfect crystal, for its lattice, in the DFT code (4 atoms): 5 s on 16 vCPUs (AMD EPYC).", "PBEsol single point, with a search for lower electronic states, in the DFT code, 2 runs (108 atoms): 84 to 99 s each on 8 vCPUs (AMD EPYC).", "RPBE stresses of the perfect crystal, for its lattice, in the DFT code (4 atoms): 5 s on 16 vCPUs (AMD EPYC).", "RPBE single point, with a search for lower electronic states, in the DFT code, 2 runs (108 atoms): 97 to 107 s each on 8 vCPUs (AMD EPYC).", "r²SCAN single point, with a search for lower electronic states, in the DFT code, 8 runs (176 atoms): 703 to 6,138 s each on 16 vCPUs (AMD EPYC, Intel Xeon, Intel Xeon 6975P-C).", "PBEsol single point, with a search for lower electronic states, in the DFT code (176 atoms): 440 s on 16 vCPUs (AMD EPYC 9755).", "PBEsol single point, with a search for lower electronic states, in the DFT code, 2 runs (176 atoms): 17 to 23 s each on one H200.", "RPBE single point, with a search for lower electronic states, in the DFT code (176 atoms): 574 s on 16 vCPUs (AMD EPYC 9755).", "RPBE single point, with a search for lower electronic states, in the DFT code, 2 runs (176 atoms): 30 s each on one H200.", "r²SCAN single point, with a search for lower electronic states, in the DFT code (176 atoms): 45 s on one H200.", "r²SCAN single point, with a search for lower electronic states, in the DFT code, 2 runs (176 atoms): 45 to 48 s each on one H100.", "PBEsol single point, with a search for lower electronic states, in the DFT code, 2 runs (176 atoms): 29 to 30 s each on one H100.", "RPBE single point, with a search for lower electronic states, in the DFT code, 2 runs (176 atoms): 23 to 25 s each on one H100."]}